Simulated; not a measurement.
{"formula": "Y2AgAl", "space_group": "Fm-3m", "property": "relaxed structure and formation energy", "method": {"name": "r²SCAN", "program": "dft", "known_error": "On alloys and other crystals with few anions or none in our tests, it missed measured formation enthalpies by 0.05 eV per atom and volumes by 1.5% on average. Its competing phases and elements may have used any of our builds. Put on one zero, their energies agreed within 0.13 meV per atom in nine of ten, but about one magnetic run in fifty ended in another state."}, "notes": ["A learned potential took the relaxation's first steps, and DFT finished it. No distortion of lower symmetry was looked for, except any that an order of spins or orbitals brings, so the crystal may be unstable against one.", "The hull is built from a list of measured and predicted phases of these elements, in the same method. Most of those were relaxed by a learned potential and then loosely by DFT, which in a few left the potential's cell as it was.", "In our tests the cohesive energies of 22 transition metals missed by 0.4 eV per atom on average, and a compound carries its elements' errors in proportion.", "The states at the Fermi level are averaged over about 0.1 eV.", "The formation energy is relative to hcp Y (ferromagnetic in r²SCAN, unlike the real metal; the moments lower that metal by about 40 meV per Y atom), fcc Ag and fcc Al.", "The relaxed crystal is itself among the listed phases, one from the Materials Project."], "caution": "Some of these results are doubtful; see the notes after them.", "structure": {"cell": {"a": 7.281}, "sites": [["Y", "8c", 0.25, 0.25, 0.25], ["Ag", "4a", 0, 0, 0], ["Al", "4b", 0.5, 0.5, 0.5]], "relaxed_in": "r²SCAN", "before_relaxation": {"source": "a calculated one from the Alexandria database", "space_group": "Fm-3m", "cell": {"a": 7.303}, "sites": [["Y", "8c", 0.25, 0.25, 0.25], ["Ag", "4a", 0, 0, 0], ["Al", "4b", 0.5, 0.5, 0.5]]}}, "values": {"formation_energy_eV_per_atom": -0.388, "energy_above_hull_meV_per_atom": 13, "cohesive_energy_eV_per_atom": 4.06, "band_gap_eV": 0.0, "states_at_fermi_level_per_eV_per_atom": 0.58, "unenhanced_sommerfeld_coefficient_mJ_per_K2_per_mol_of_atoms": 1.37, "density_g_per_cm3": 5.38, "volume_Å3_per_atom": 24.12, "magnetic_order": "none", "dimensions_of_bonding": 3, "is_polar": false, "nearest_neighbours_Å": {"Y–Ag": 3.15, "Y–Al": 3.15}, "neighbours": {"Y": "4 Ag at 3.15 Å, 4 Al at 3.15 Å and 6 Y at 3.64 Å", "Ag": "8 Y at 3.15 Å [cube]", "Al": "8 Y at 3.15 Å [cube]"}, "shortest_distances_of_other_pairs_Å": {"Ag–Al": 3.64}, "lowest_mixture_of_other_formulas": [{"formula": "YAg", "space_group": "Pm-3m", "share_of_atoms": 0.5, "formation_energy_eV_per_atom": -0.323, "structure_is_from": "the Materials Project"}, {"formula": "YAl", "space_group": "Pbcm", "share_of_atoms": 0.5, "formation_energy_eV_per_atom": -0.479, "structure_is_by_analogy": true}], "energy_above_that_mixture_meV_per_atom": 13}, "notes_on_the_results": {"notes": ["Another structure of this formula, one from Alexandria in space group P4/mmm, lies 3 meV per atom below the crystal, which counts as a tie, and has nearly the same volume.", "No lower state came from starting with parallel or opposed spins."]}, "run_times": {"relaxation_and_ground_state": ["The learned potential PET-MAD, first guess at the structure, which DFT may not use (4 atoms): 12 s on 4 vCPUs (AMD EPYC).", "r²SCAN single point, 12 runs: from 3 s (4 atoms, 432 k-points, light settings) to 27 s (8 atoms, 256 k-points, spin-polarised, light settings) on 4 vCPUs (Intel Xeon), summing to 2.1 min.", "r²SCAN relaxation, 2 runs (4 atoms, 4 steps): 9 s (432 k-points) and 14 s (13×13×13 k-mesh) on 4 vCPUs (Intel Xeon).", "r²SCAN single point with band energies (4 atoms, 8×8×8 k-mesh, bands at 96 k-points): 9 s on 4 vCPUs (Intel Xeon).", "Together these used 11 vCPU-minutes."]}}